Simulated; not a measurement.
{"formula": "Y3As2S", "space_group": "P-3m1", "property": "orbital make-up of the electronic states", "method": {"name": "r²SCAN, with Löwdin's projections of the states", "program": "our DFT code", "known_error": "In our tests on 61 crystals, our DFT code and VASP agreed within 0.05 eV on a centre and 1 point on a share nine times in ten, but another choice of orbitals often changes a share by 10 to 60% of itself, and typically moves a centre by 0.1 eV, or by 0.3 for an early metal's d and 0.7 for a metal's p."}, "notes": ["Our DFT code projects the states on free atoms' orbitals, made orthogonal by Löwdin's method, and our own script averages over energy, so counts and shares are approximate.", "A shell's centre is the mean energy of the middle 80% of its filled states, over all its element's atoms, and its marks are the means around their 10% and 90% points. Its count includes its share of the bonds, so a formally empty shell has one too.", "Energies are from the Fermi level, and states are counted down to −17 eV. A shell may have gaps between its marks, so its centre is a mean and needn't be a level. Weight in a distant band can pull a mark far out, and the centre too.", "Densities of states are of both spins, and are converged to about 5%, except beside narrow peaks and in dips. Those at the Fermi level are averaged over about 0.1 eV, so beside a steep edge they take in its tail.", "The rest of the states lies in shells that aren't named, such as most elements' outer s, or in no orbital, as between the atoms. Most metals' empty p shells aren't projected on, so their neighbours' counts and shares take in part of that weight.", "The d shell of Y is wide enough to take in part of the neighbours' states, so its weight in the filled states and at the Fermi level can be too high."], "caution": "The crystal's structure or ground state is in some doubt; see the notes after the results.", "values": {"filled_shells": {"Y 4d": {"electrons_per_atom": 2.0, "centre_eV": null, "lower_mark_eV": null, "upper_mark_eV": -0.9}, "As 4s": {"electrons_per_atom": 1.5, "centre_eV": -11.22, "lower_mark_eV": -11.6, "upper_mark_eV": -10.8}, "As 4p": {"electrons_per_atom": 4.0, "centre_eV": -3.12, "lower_mark_eV": -4.4, "upper_mark_eV": -2.2}, "S 3p": {"electrons_per_atom": 4.7, "centre_eV": -5.26, "lower_mark_eV": -6.0, "upper_mark_eV": -4.0}}, "states_at_the_fermi_level_per_eV_per_atom": 0.25, "mean_states_per_eV_per_atom_in_ranges_from_the_fermi_level": {"−1.5 to 0 eV": 0.12, "−0.3 to 0 eV": 0.22, "0 to 0.3 eV": 0.3, "0 to 1.5 eV": 0.46}, "shares_at_the_fermi_level_percent": {"Y 4d": 80, "As 4p": 10, "S 3p": 3, "the rest": 6}, "states_at_the_fermi_level_per_eV_per_atom_of_its_element": {"Y 4d": 0.4, "As 4s": 0.002, "As 4p": 0.078, "S 3p": 0.049}}, "structure": {"cell": {"a": 4.057, "c": 9.906}, "sites": [["Y", "1a", 0, 0, 0], ["Y", "2d", "1/3", "2/3", 0.3337], ["As", "2d", "1/3", "2/3", 0.8286], ["S", "1b", 0, 0, 0.5]], "relaxed_in": "r²SCAN", "starting_structure": "a calculated one from the Open Quantum Materials Database"}, "ground_state": {"method": "r²SCAN", "program": "our DFT code", "energy_above_hull_meV_per_atom": 13, "magnetic_order": "none"}, "notes_on_the_results": {"notes": ["Part of Y 4d lies far down, among the s bands, which pull its lower mark down to −10.0 eV, and can pull its centre too, which comes out at −3.79 eV, so neither is given as a value.", "Within 1.5 eV of the Fermi level the density of states, per eV and atom and averaged over about 0.1 eV, is highest (0.69) at the upper end of that range. Within 1.5 eV of the Fermi level it is lowest (0.029) at −1.30 eV.", "The remaining notes are on the crystal's structure and ground state.", "The crystal lies 13 meV per atom above another structure of this formula, one from Alexandria in space group Immm."]}, "run_times": {"this_property": ["Our DFT code, r²SCAN single point with density of states (6 atoms, 400 k-points, 2,527-point k-mesh for the density of states): 11 s on 16 vCPUs (AMD EPYC)."]}}